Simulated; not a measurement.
{"formula": "CaSc2O4", "space_group": "Cmcm", "property": "point defect", "of": {"defect": "Li on Ca's site"}, "method": {"name": "r²SCAN supercell at one k-point, searched from several starting structures in PBEsol, corrected for its size, and set against HSE06's band edges", "program": "VASP 6.6.1, with our DFT code for the band edges and the permittivity, and pydefect 0.10.1 for the correction", "known_error": "Twenty-four acceptors' levels were 0.26 eV from measured ones on average, and mostly too deep, and localised holes were up to 0.8 eV too deep; formation energies were 0.5 eV off for Schottky and Frenkel pairs, nearly all in halides, and a like calculation of neutral oxygen vacancies was 0.8 eV off."}, "notes": ["Charges from +1 to −1 were calculated, in a supercell of 98 atoms whose images lie 10.3 Å apart. There, at one mean-value k-point, away from Γ, VASP relaxed ten defect structures with PBEsol, and then, with r²SCAN, the best at each charge that the defect held. A relaxation stops, often at its first step in the second functional, once it is predicted to gain under 4 meV more in the first or 8 meV in the second, and that gain is counted. One that runs out of steps may have up to 50 meV left. The size correction (after Kumagai and Oba) uses a static permittivity of 18 to 23 by axis.", "The remaining notes are on the crystal's structure and ground state.", "The gap in r²SCAN is typically 20 to 30% too narrow, by our tests."], "caution": "Some of these results are doubtful; see the notes after them.", "values": {"host_band_gap_eV": 4.49, "stable_charges": [1, 0, -1], "transition_levels": [{"charges": "+1/0", "above_valence_band_eV": null, "below_conduction_band_eV": null}, {"charges": "0/-1", "above_valence_band_eV": 0.9, "below_conduction_band_eV": 3.59, "kind": "hole localised at the defect"}], "formation_energy_with_fermi_level_at_valence_band_top_eV": {"+1": 1.33, "0": 2.0, "-1": 2.89}, "formation_energy_with_fermi_level_in_mid_gap_eV": 0.65, "growth_for_these_energies": {"favours_the_defect": "most", "chemical_potentials_from_elements_at_0_K_eV": {"Li": -2.8, "Ca": -5.34}, "in_equilibrium_with": ["O₂ gas at 1000 K and 1 bar", "solid Sc₂O₃ from the Materials Project", "solid LiScO₂ from the Materials Project"]}, "unpaired_electrons": {"+1": 0, "0": 1, "-1": 0}, "capture_of_a_carrier": {"charge_before": 0, "captures": "electron", "zero_phonon_line_eV": 3.59, "relaxation_energy_eV": 1.2, "mean_phonon_energy_meV": 57, "huang_rhys_factor": 21.2, "classical_barrier_to_nonradiative_capture_eV": 1.2, "emission_peak_if_radiative_eV": 2.39, "emission_width_at_300_K_eV": 0.69}}, "structure": {"cell": {"a": 3.111, "b": 10.277, "c": 10.363}, "sites": [["Ca", "4c", 0, 0.1121, 0.25], ["Sc", "8f", 0, 0.3663, 0.0724], ["O", "4a", 0, 0, 0], ["O", "4c", 0, 0.4505, 0.25], ["O", "8f", 0, 0.2657, 0.61]], "relaxed_in": "r²SCAN", "starting_structure": "a calculated one from the Alexandria database"}, "ground_state": {"method": "r²SCAN", "program": "our DFT code", "energy_above_hull_meV_per_atom": 16, "magnetic_order": "none"}, "notes_on_the_results": {"notes": ["Aligned by the mean electrostatic potential, HSE06's valence-band top lies 0.70 eV below r²SCAN's, and its conduction-band bottom 0.46 eV above r²SCAN's, whose gap is 3.32 eV with the supercell's settings. Unless it is said below, a deep level stays put while those edges move, so its depth changes by that edge's shift.", "The level (+1/0) isn't settled, since if the localised hole comes out too deep, it comes out too near the valence band. The crossing (+1/−1) doesn't depend on that, and lies 0.78 eV above the valence-band top. At the level (0/−1) the hole is localised on a single O (one with 1 Ca, 1 Li and 2 Sc neighbours). Its energy is taken from the orbital that it empties, in the distorted cell with that orbital filled, since r²SCAN would spread it out, and moves with the valence-band top from r²SCAN to HSE06.", "At a charge of −1, it has 5 O at 1.96 to 2.57 Å, where Ca had 6 O at 2.28 to 2.47 Å (of which 2 O are now 3.10 Å away), and lies 0.7 Å off the site. At a charge of +1, it has 6 O at 2.03 to 2.38 Å, where Ca had 6 O at 2.28 to 2.47 Å, and lies 0.3 Å off the site, and 2 O atoms have moved 0.8 Å towards the defect's site, and two O have formed a bond of 1.52 Å. At a charge of 0 the defect has the localised hole. 70% of its orbital is on one O, with 14% on another O nearby. The first O's bond to Li, of 1.96 Å, lengthens by 0.15 Å, its 2 bonds to Sc, of 2.02 Å, lengthen by 0.15 Å, and its bond to Ca, of 2.25 Å, lengthens by 0.11 Å.", "At a charge of 0 the defect can capture an electron from the conduction-band bottom, which frees 3.59 eV. The atoms then move, by 2.0 amu^½ Å in mass-weighted distance, and give 1.20 eV to phonons, so the emission peaks at 2.39 eV. Of that relaxation, 0.34 eV is the correction for the cell's size, mostly for the ions' polarisation beyond it. The motion and its forces are only those within the cell. By the forces that set off that motion, the phonons' mean energy is 57 meV, and so the Huang–Rhys factor is 21. That makes the band 0.61 eV wide at half its height in the cold, and 0.69 eV at 300 K. The two states' parabolas cross 1.2 eV up, which is the classical barrier to capture without light. Any error in HSE06's gap passes into these energies. Stiff modes rule the phonons' mean energy, so the Huang–Rhys factor is a lower bound. In our tests in GaN, this method's emission peaks were 0.15 to 0.9 eV too low.", "By this method a hole also traps itself in the perfect crystal, by 0.48 eV, so no more than the rest of its depth binds it to the defect.", "These numbers aren't settled, and are only for information. Counted from the valence-band top, the runs put the level (+1/0) at 0.66 eV.", "O₂ is taken as no richer than at 1000 K and 1 bar, and all else is at 0 K. With the Fermi level less than 1.60 eV below the conduction-band bottom its energy is below zero, so it would form until it had pushed the Fermi level back.", "The charge 0 is stable by only 0.12 eV, which is within this method's error, so it may not be stable at all. This Li has no valence electron left to give once the defect's charge is −1, so at +1 the further holes are on the host's atoms. Only the nearest neighbours are listed, so longer bonds may be left out. HSE06 often makes so wide a gap too narrow, by a few tenths of an eV or, in the widest, by over 2 eV, so levels may lie further from one edge or both than is given, and one just inside the true gap may be missed. The edges' error also passes into the formation energies of charged states, and of those with a shallow or localised carrier.", "The remaining notes are on the crystal's structure and ground state.", "The crystal lies 16 meV per atom above another structure of this formula, a measured one (COD 1528585) in space group Pnma."]}, "run_times": {"this_property": ["Our DFT code, r²SCAN single point (14 atoms, 80 k-points): 13 s on 4 vCPUs (AMD EPYC).", "Our DFT code, HSE06 single point (14 atoms, 48 k-points): 42 s on 16 vCPUs (AMD EPYC).", "Our DFT code, r²SCAN single point with band energies (14 atoms, 108 k-points, bands at 4 k-points): 12 s on 4 vCPUs (AMD EPYC).", "Our DFT code, r²SCAN DFPT Γ-point phonons, permittivity and Born charges with their ground state (14 atoms, 80 k-points, further k-points of its own for the field's response): 26 s on 16 vCPUs (AMD EPYC).", "pydefect, finite-size charge corrections, 22 runs: 2 to 4 s each on 4 vCPUs (AMD EPYC), summing to 58 s.", "Its runs, timed or not, include those on the perfect crystal, and any on an element, but not those behind its hull of competing phases."]}}